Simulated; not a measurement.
{"formula": "FeNi2Au", "space_group": "I4/mmm", "property": "orbital make-up of the electronic states", "method": {"name": "r²SCAN, with Löwdin's projections of the states", "program": "our DFT code", "known_error": "In our tests on 61 crystals, our DFT code and VASP agreed within 0.05 eV on a centre and 1 point on a share nine times in ten, but another choice of orbitals often changes a share by 10 to 60% of itself, and typically moves a centre by 0.1 eV, or by 0.3 for an early metal's d and 0.7 for a metal's p."}, "notes": ["Our DFT code projects the states on free atoms' orbitals, made orthogonal by Löwdin's method, and our own script averages over energy, so counts and shares are approximate.", "A shell's centre is the mean energy of the middle 80% of its filled states, over all its element's atoms, and its marks are the means around their 10% and 90% points. Its count includes its share of the bonds, so a formally empty shell has one too.", "Energies are from the Fermi level, and states are counted down to −12 eV. A shell may have gaps between its marks, so its centre is a mean and needn't be a level. Weight in a distant band can pull a mark far out, and the centre too.", "Densities of states are of both spins, and are converged to about 5%, except beside narrow peaks and in dips. Those at the Fermi level are averaged over about 0.1 eV, so beside a steep edge they take in its tail.", "The rest of the states lies in shells that aren't named, such as most elements' outer s, or in no orbital, as between the atoms. Most metals' empty p shells aren't projected on, so their neighbours' counts and shares take in part of that weight.", "These states are calculated without spin–orbit coupling, which would split Au 5d.", "The remaining notes are on the crystal's structure and ground state.", "r²SCAN puts the magnetic metals Cr, Fe and Co too low in energy beside many of their compounds, so one that has been made can seem unstable, most of all where that element is among its competing phases.", "r²SCAN can give a metal moments that are too large, or that the real one lacks, and can choose the wrong order."], "values": {"filled_shells": {"Fe 3d": {"electrons_per_atom": 6.6, "centre_eV": -3.49, "lower_mark_eV": -5.7, "upper_mark_eV": -1.2}, "Ni 3d": {"electrons_per_atom": 8.9, "centre_eV": -1.88, "lower_mark_eV": -4.0, "upper_mark_eV": -0.8}, "Au 5d": {"electrons_per_atom": 9.6, "centre_eV": -5.48, "lower_mark_eV": -6.6, "upper_mark_eV": -2.4}}, "states_at_the_fermi_level_per_eV_per_atom": 0.51, "mean_states_per_eV_per_atom_in_ranges_from_the_fermi_level": {"−1.5 to 0 eV": 1.39, "−0.3 to 0 eV": 0.58, "0 to 0.3 eV": 0.48, "0 to 1.5 eV": 0.84}, "shares_at_the_fermi_level_percent": {"Ni 3d": 51, "Fe 3d": 22, "Au 5d": 6, "the rest": 21}, "states_at_the_fermi_level_per_eV_per_atom_of_its_element": {"Fe 3d": 0.44, "Ni 3d": 0.51, "Au 5d": 0.13}}, "structure": {"cell": {"a": 3.766, "c": 7.136}, "sites": [["Fe", "2a", 0, 0, 0], ["Ni", "4d", 0, 0.5, 0.25], ["Au", "2b", 0, 0, 0.5]], "relaxed_in": "r²SCAN", "starting_structure": "a calculated one from the Alexandria database"}, "ground_state": {"method": "r²SCAN", "program": "our DFT code", "energy_above_hull_meV_per_atom": 94, "magnetic_order": "ferromagnetic"}, "notes_on_the_results": {"notes": ["Within 1.5 eV of the Fermi level the density of states, per eV and atom and averaged over about 0.1 eV, is highest (2.58) at the lower end of that range. Within 1.5 eV of the Fermi level it is lowest (0.47) at +0.30 eV."]}, "run_times": {"this_property": ["Our DFT code, r²SCAN single point with density of states (4 atoms, 11×11×11 k-mesh, 20×20×20 k-mesh for the density of states, spin-polarised): 36 s on 16 vCPUs (Intel Xeon)."]}}